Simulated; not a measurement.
{"formula": "Y4N2Te2Se", "space_group": "C2/m", "property": "band gap", "method": {"name": "HSE06, without phonons or spin–orbit coupling, but for the values that name the coupling", "program": "dft", "known_error": "In our tests on 150 semiconductors to which it gave 1 to 4 eV, HSE06 missed the measured gap by 0.3 eV on average, and was up to about 1 eV too narrow in ionic ones."}, "notes": ["HSE06's band edges were sought on its k-mesh, at points where the ground state's bands lie at or near their edges, and where its own levels pointed to a narrower gap. So a place that symmetry doesn't fix is usually taken from those bands, and is only rough.", "The change that spin–orbit coupling makes to the gap is from HSE06 made self-consistent with it.", "Coordinates of k are in the reciprocal axes of the conventional cell."], "values": {"band_gap_eV": 1.08, "gap_type": "indirect", "valence_top_at": "near k = (0.51, 0, 0.36)", "conduction_bottom_at": "zone-boundary point k = (1, 0, −0.5)", "least_direct_gap_eV": 1.14, "least_direct_gap_at": "near k = (0.72, 0, 0.4)", "band_gap_with_spin_orbit_eV": 1.04, "least_direct_gap_with_spin_orbit_eV": 1.1}, "structure": {"cell": {"a": 15.64, "b": 4.013, "c": 7.263, "beta": 106.5}, "sites": [["Y", "4i", 0.2104, 0, 0.1482], ["Y", "4i", 0.446, 0, 0.2262], ["N", "4i", 0.3233, 0, 0.0119], ["Te", "4i", 0.1344, 0, 0.5374], ["Se", "2a", 0, 0, 0]], "relaxed_in": "r²SCAN", "starting_structure": "a calculated one from the Alexandria database"}, "ground_state": {"method": "r²SCAN", "program": "dft", "energy_above_hull_meV_per_atom": 48, "band_gap_eV": 0.73, "band_gap_with_spin_orbit_eV": 0.7, "magnetic_order": "none"}, "notes_on_the_results": {"notes": ["At their nearest, the two edges' k-points lie 0.27 Å⁻¹ apart."]}, "run_times": {"this_property": ["HSE06 single point with band energies, 2 runs (9 atoms): 14 s (16 k-points, bands at 3 k-points) and 32 s (80 k-points, bands at 6 k-points) on 16 vCPUs (AMD EPYC).", "HSE06+SOC single point with band energies (9 atoms, 16 k-points, bands at 3 k-points): 78 s on 16 vCPUs (AMD EPYC).", "Together these used 33 vCPU-minutes."]}}